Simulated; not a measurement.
{"formula": "TiS2", "space_group": "R-3m", "property": "quasiparticle band gap", "method": {"name": "G₀W₀ from HSE06, without phonons or spin–orbit coupling", "program": "dft", "known_error": "In our tests on six crystals whose gaps in r²SCAN are too narrow to start from, G₀W₀ from HSE06 without spin–orbit coupling was 0.1 to 0.5 eV wider than the measured gap."}, "notes": ["The DFT code gives the quasiparticle levels, and our own scripts extrapolate them in plane waves and k-points and interpolate them onto a denser mesh of k-points.", "Coordinates of k are in the reciprocal axes of the conventional cell."], "caution": "The crystal's structure or ground state is in some doubt; see the notes after the results.", "structure": {"cell": {"a": 3.41, "c": 18.91}, "sites": [["Ti", "3a", 0, 0, 0], ["S", "6c", 0, 0, 0.4076]], "relaxed_in": "r²SCAN+rVV10", "starting_structure": "a calculated one from the Materials Project"}, "values": {"band_gap_eV": 0.85, "gap_type": "indirect", "valence_top_at": "zone-boundary point k = (0, 0, 1.5)", "conduction_bottom_at": "zone-boundary point k = (0, 0.5, 1)", "least_direct_gap_eV": 1.31, "least_direct_gap_at": "zone-boundary point k = (0, 0, 1.5)", "numerical_error_eV": 0.06, "quasiparticle_weight_at_valence_top": 0.75, "quasiparticle_weight_at_conduction_bottom": 0.72, "gap_between_the_same_states_in_HSE06_eV": 0.65, "gap_between_the_same_states_with_bare_exchange_eV": 7.4}, "measured": ["Measured on TiS2 (1T, P-3m1): band gap 0.17 eV.", "Measured on TiS2 (P-3m1): band gap 0.2 eV (approximate, degenerate semiconductor).", "Measured on TiS2 (P-3m1): band gap 0.3 eV (give or take 0.1, an indirect gap, at an unstated temperature, by angle-resolved photoemission, on a nearly stoichiometric sample)."], "ground_state": {"method": "r²SCAN+rVV10", "program": "dft", "energy_above_hull_meV_per_atom": 27, "band_gap_eV": 0.16, "magnetic_order": "none"}, "notes_on_the_results": {"notes": ["On 256 k-points, with the screening and the empty bands cut off at 100 eV, G₀W₀'s gap is an unconverged 0.86 eV. Extrapolating the mesh, from 108 and 256 points, changes that by +0.03 eV. Extrapolating the basis, by runs with harder PAW files and cutoffs of up to 400 eV on a coarser mesh, and by a remainder that is fitted to higher cutoffs in small cells, changes it by −0.04 eV. The numerical error is about ±0.06 eV, mostly from the basis.", "The remaining notes are on the crystal's structure and ground state.", "The crystal's relaxation moved far from the starting structure.", "The crystal lies 27 meV per atom above another structure of this formula, one from the Materials Project in space group P-3m1."]}, "run_times": {"this_property": ["G₀W₀@HSE06 quasiparticle energies with their ground state, 3 runs (3 atoms, 156 bands, 100 eV screening cutoff): from 9 s (16 k-points) to 52 s (256 k-points) on 4 vCPUs (AMD EPYC), summing to 81 s.", "G₀W₀@HSE06 quasiparticle energies with their ground state, 3 runs (3 atoms, 16 k-points): from 7 s (318 bands, 165 eV screening cutoff) to 10 s (1,165 bands, 400 eV screening cutoff) on 16 vCPUs (AMD EPYC), summing to 26 s.", "r²SCAN+rVV10 single point with band energies (3 atoms, 432 k-points, bands at 14 k-points): 5 s on 4 vCPUs (AMD EPYC).", "Together these used 13 vCPU-minutes."]}}